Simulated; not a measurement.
{"formula": "BaIr", "space_group": "P6_3/mmc", "property": "Mössbauer parameters", "of": {"nucleus": "193Ir"}, "method": {"name": "r²SCAN", "program": "dft", "known_error": "These runs use's own PAW data, which differ from the ground state's."}, "notes": ["Spin–orbit coupling is left out, which can move the gradients at and beside Ir. In our tests it moved some heavy elements' by next to nothing, and Bi's in Bi₂Se₃ by over half."], "values": {"sites": {"Ir": {"isomer_shift_mm_per_s": 2.77, "quadrupole_splitting_mm_per_s": 2.01, "Vzz_1e21_V_per_m2": 13.1, "asymmetry": 0, "Vzz_axis": "along c (towards a neighbouring Ir)"}}}, "structure": {"cell": {"a": 5.371, "c": 4.854}, "sites": [["Ba", "2c", "1/3", "2/3", 0.25], ["Ir", "2a", 0, 0, 0]], "relaxed_in": "r²SCAN", "starting_structure": "a calculated one from the Alexandria database"}, "ground_state": {"method": "r²SCAN", "program": "dft", "energy_above_hull_meV_per_atom": 7, "magnetic_order": "none"}, "notes_on_the_results": {"notes": ["The parameters are for atoms at rest. Velocities are for the γ ray of 73 keV. The splitting has the sign of eQVzz, for the ground level's tabulated quadrupole moment Q of +751 mb (Stone, IAEA, INDC(NDS)-0833, 2021).", "By Löwdin's projections in the DFT code, Ir's d orbitals hold 8.05 electrons, and dxy + dx²−y² − (dxz + dyz)/2 − dz² is +0.55, with z along the axis of Vzz. These counts move charge from anions to cations, so they compare only between sites with like neighbours, and to about 0.03 electron. A positive imbalance makes Vzz more positive, but uneven p orbitals, which aren't counted, often outweigh it.", "The isomer shift is against Ir metal, from the density at the nucleus by a straight line that is fitted to the measured shifts of 7 sites. So few sites make the known error itself unsure, and five of them are complex ions, which we calculated in salts of our own choice."]}, "run_times": {"this_property": ["r²SCAN single point with electric field gradients (4 atoms, 10,143 k-points): 1.7 min on 4 vCPUs (Intel Xeon).", "r²SCAN single point with electric field gradients on a coarser k-mesh as a check (4 atoms, 3,825 k-points): 44 s on 4 vCPUs (Intel Xeon).", "r²SCAN single point (4 atoms, 2,058 k-points): 16 s on 4 vCPUs (AMD EPYC).", "Together these used 11 vCPU-minutes."]}}